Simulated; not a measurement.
{"material": "amorphous Si₄O₅N₂", "defect": "interstitial C", "method": "These results are calculated by density functional theory, in the hybrid HSE06 unless a key names another functional. The film is modelled by 6 periodic cells, with no surface, which were chosen from 32 for a low energy, a wide gap and few dangling bonds. First learned NEP potentials quenched them from the melt at about 4 K/ps and a chosen density, with springs against gas molecules, and the learned PET-MAD-S 1.6 annealed those. r²SCAN then aged each by keeping whichever of over 100 local disturbances lowered it, and r²SCAN+rVV10 relaxed it to zero stress. Plain r²SCAN then relaxed its atoms once more. Each site is a random hollow of a cell. The film only relaxes about the defect, and isn't melted or annealed with it, so an impurity that was there during growth may be bonded otherwise. The search can move the defect by a bond or more, and to another place at each charge. Our plane-wave PAW DFT code relaxed each charge at fixed volume and spin, first in r²SCAN (500 eV) from distorted starts and from the neighbouring charges' structures, and then in HSE06 (450 eV) from the best of those, at the k-point (¼, ¼, ¼), with Γ too for the band edges. Spin–orbit coupling and zero-point motion are left out. Charged cells have Kumagai and Oba's correction, and vertical levels that of Gake et al., both in our own code, with the film's dielectric constants from perturbation theory in r²SCAN, at Γ in one to three of its cells.", "known_error": "In our tests, mostly on vacancies, H and main-group guests in oxides and nitrides, a site's thermodynamic level in HSE06 moved by 0.05 eV in VASP at the same structures (root mean square), by 0.2 in a cell four times as large, and by 0.2 with 60% more starts, which moved a mean of six sites by 0.1. Most hardly moved, and a few by 1 eV or more. Those starts moved HSE06's vertical levels by 0.4 eV, and formation energies in both HSE06 and r²SCAN by 0.2, apart from two sites in Si₃N₄. Where we compared them, HSE06's gaps of such cells lay from about 1.5 eV under measured ones (SiO₂ and AlN) to about 1 over (Nb₂O₅), so whether a level near an edge is in a real film's gap isn't settled.", "check_against_measurements": "We found no measured level of an identified defect in an amorphous nitride. In HSE06, eleven vertical levels in amorphous oxides were 0.9 eV from measured absorption, photoemission and detrapping energies (root mean square), which misses our bar of 0.6, though an absorption also has the attraction that these leave out. The error in a change was 1.2 eV, against 2.1 for predicting none. HSE06's thermodynamic levels in two silicate glasses failed against redox potentials in melts: under 80% of pairs were in order, and changes were worse than predicting none. A melt compensates each charge and these cells don't, and the errors follow the defect's charge, by about 1 eV for each unit.", "warnings": ["Some of these results are doubtful; see the notes after them."], "definitions": "A level is the Fermi level at which two relaxed charges are equal in energy, whatever barrier lies between them. A vertical level keeps the atoms of its first charge, and has no attraction between electron and hole. Each method's edges are its own highest filled and lowest empty levels of the same cell with nothing added. They can be tail states, and they and the film's own traps can lie on the miscoordinated atoms that a fast quench leaves. U is the level at which a charge gains an electron less that at which it loses one. It is given only at sites where every carrier is on or beside the defect, and the spin on the C changes in both steps with no bond between anions made or broken, so its mean needn't be the difference of the mean levels. A carrier counts as spread if under about half of it lies in a sphere of 15 atoms' volume. So small a cell can't hold a shallow, hydrogen-like state. A state with no unpaired electron is spin-restricted. Each method has its own state of each charge, which is the lowest that it found, except that one with a spread carrier has to be 0.7 eV lower to count, and one with a carrier trapped elsewhere 0.5 eV. Charges that weren't tried can be lower, as the film itself can trap further carriers. A bond is any contact within 0.45 Å of the covalent radii's sum that no third atom bridges at over 80°. Formation energies have the Fermi level at the method's own valence edge, and exchange atoms with graphite. They leave out what the glass itself gained, where undoing the defect shows a gain. If the C held all the change, its formal valence would be the charge.", "charges_tried": ["+2", "+1", "0", "−1", "−2"], "charges_left_out_as_too_large_for_the_cell": ["+4", "+3", "−3", "−4"], "sites": 6, "levels": [{"charges": "+2/+1", "above_valence_edge_in_hse06_ev": {"mean": 1.42, "standard_deviation": 0.61, "sites": 6}, "below_conduction_edge_in_hse06_ev": {"mean": 4.03, "standard_deviation": 0.73, "sites": 6}, "above_valence_edge_by_site_in_hse06_ev": [0.51, 1.86, 1.26, 1.56, 1.11, 2.24], "above_valence_edge_in_r2scan_ev": {"mean": 0.72, "standard_deviation": 0.61, "sites": 6}, "notes_on_hse06": ["At 2 of the 6 sites the spin changes on the atoms beside the C, and hardly on the C itself."]}, {"charges": "+1/0", "above_valence_edge_in_hse06_ev": {"mean": 1.33, "standard_deviation": 0.85, "sites": 6}, "below_conduction_edge_in_hse06_ev": {"mean": 4.13, "standard_deviation": 0.55, "sites": 6}, "above_valence_edge_by_site_in_hse06_ev": [1.9, 1.28, 0.22, 1.99, 0.37, 2.18], "above_valence_edge_in_r2scan_ev": {"mean": 0.69, "standard_deviation": 0.88, "sites": 6}, "notes_on_hse06": ["At 2 of the 6 sites the spin changes on the atoms beside the C, and hardly on the C itself."]}, {"charges": "0/−1", "above_valence_edge_in_hse06_ev": {"mean": 3.78, "standard_deviation": 0.59, "sites": 6}, "below_conduction_edge_in_hse06_ev": {"mean": 1.67, "standard_deviation": 0.32, "sites": 6}, "above_valence_edge_by_site_in_hse06_ev": [4.46, 3.36, 3.41, 3.73, 3.19, 4.56], "above_valence_edge_where_all_carriers_are_on_or_beside_the_defect_in_hse06_ev": {"mean": 3.86, "standard_deviation": 0.63, "sites": 5}, "above_valence_edge_in_r2scan_ev": {"mean": 3.03, "standard_deviation": 0.59, "sites": 6}, "notes_on_hse06": ["At 1 of the 6 sites a carrier lies mainly on the film's atoms beyond the defect's first neighbours at charge −1, in a trap that the film has anyway or that the defect made."]}, {"charges": "−1/−2", "above_valence_edge_in_hse06_ev": {"mean": 4.66, "standard_deviation": 0.58, "sites": 6}, "below_conduction_edge_in_hse06_ev": {"mean": 0.8, "standard_deviation": 0.4, "sites": 6}, "above_valence_edge_by_site_in_hse06_ev": [4.95, 4.0, 4.32, 4.83, 4.27, 5.59], "above_valence_edge_where_all_carriers_are_on_or_beside_the_defect_in_hse06_ev": {"mean": 4.73, "standard_deviation": 0.62, "sites": 5}, "above_valence_edge_in_r2scan_ev": {"mean": 4.0, "standard_deviation": 0.56, "sites": 6}, "notes_on_hse06": ["At 1 of the 6 sites a carrier lies mainly on the film's atoms beyond the defect's first neighbours at charge −1, in a trap that the film has anyway or that the defect made."]}, {"charges": "+2/0", "above_valence_edge_in_hse06_ev": {"mean": 1.37, "standard_deviation": 0.59, "sites": 6}, "below_conduction_edge_in_hse06_ev": {"mean": 4.08, "standard_deviation": 0.46, "sites": 6}, "above_valence_edge_by_site_in_hse06_ev": [1.21, 1.57, 0.74, 1.77, 0.74, 2.21], "above_valence_edge_in_r2scan_ev": {"mean": 0.7, "standard_deviation": 0.59, "sites": 6}}], "vertical_levels": [{"from_charge": "+2", "to_charge": "+1", "above_valence_edge_in_hse06_ev": {"mean": 3.38, "standard_deviation": 0.2, "sites": 5}, "below_conduction_edge_in_hse06_ev": {"mean": 2.15, "standard_deviation": 0.25, "sites": 5}, "above_valence_edge_by_site_in_hse06_ev": [3.41, 3.49, null, 3.43, 3.03, 3.55], "notes_on_hse06": ["At 1 of the 6 sites there is no value, as a carrier lay away from the defect, the orbital nearest the gap wasn't the defect's, the changed state wasn't found on it, or a calculation failed. The mean leaves such sites out."]}, {"from_charge": "+1", "to_charge": "+2", "above_valence_edge_in_hse06_ev": {"mean": -0.36, "standard_deviation": 0.9, "sites": 4}, "below_conduction_edge_in_hse06_ev": {"mean": 5.94, "standard_deviation": 0.95, "sites": 4}, "above_valence_edge_by_site_in_hse06_ev": [-1.22, null, -0.83, -0.24, null, 0.85], "notes_on_hse06": ["At 3 of the 6 sites it lies within the valence band.", "At 2 of the 6 sites there is no value, as a carrier lay away from the defect, the orbital nearest the gap wasn't the defect's, the changed state wasn't found on it, or a calculation failed. The mean leaves such sites out."]}, {"from_charge": "+1", "to_charge": "0", "above_valence_edge_in_hse06_ev": {"mean": 3.35, "standard_deviation": 1.25, "sites": 5}, "below_conduction_edge_in_hse06_ev": {"mean": 2.05, "standard_deviation": 1.18, "sites": 5}, "above_valence_edge_by_site_in_hse06_ev": [3.07, 3.58, 3.66, 4.96, 1.49, null], "notes_on_hse06": ["At 1 of the 6 sites there is no value, as a carrier lay away from the defect, the orbital nearest the gap wasn't the defect's, the changed state wasn't found on it, or a calculation failed. The mean leaves such sites out."]}, {"from_charge": "0", "to_charge": "+1", "above_valence_edge_in_hse06_ev": {"mean": 0.25, "standard_deviation": 0.52, "sites": 4}, "below_conduction_edge_in_hse06_ev": {"mean": 5.34, "standard_deviation": 0.19, "sites": 4}, "above_valence_edge_by_site_in_hse06_ev": [0.75, null, null, 0.45, -0.47, 0.26], "notes_on_hse06": ["At 2 of the 6 sites there is no value, as a carrier lay away from the defect, the orbital nearest the gap wasn't the defect's, the changed state wasn't found on it, or a calculation failed. The mean leaves such sites out.", "At 1 of the 6 sites it lies within the valence band."]}, {"from_charge": "0", "to_charge": "−1", "above_valence_edge_in_hse06_ev": {"mean": 5.39, "standard_deviation": 0.38, "sites": 5}, "below_conduction_edge_in_hse06_ev": {"mean": 0.14, "standard_deviation": 0.21, "sites": 5}, "above_valence_edge_by_site_in_hse06_ev": [5.7, 5.02, null, 5.3, 5.07, 5.86], "notes_on_hse06": ["At 1 of the 6 sites there is no value, as a carrier lay away from the defect, the orbital nearest the gap wasn't the defect's, the changed state wasn't found on it, or a calculation failed. The mean leaves such sites out.", "At 1 of the 6 sites it lies within the conduction band."]}, {"from_charge": "−1", "to_charge": "0", "above_valence_edge_in_hse06_ev": {"mean": 1.96, "standard_deviation": 1.1, "sites": 5}, "below_conduction_edge_in_hse06_ev": {"mean": 3.57, "standard_deviation": 0.78, "sites": 5}, "above_valence_edge_by_site_in_hse06_ev": [3.18, 1.07, null, 2.15, 0.6, 2.8], "notes_on_hse06": ["At 1 of the 6 sites there is no value, as a carrier lay away from the defect, the orbital nearest the gap wasn't the defect's, the changed state wasn't found on it, or a calculation failed. The mean leaves such sites out."]}, {"from_charge": "−1", "to_charge": "−2", "above_valence_edge_in_hse06_ev": {"mean": 6.19, "standard_deviation": 0.88, "sites": 5}, "below_conduction_edge_in_hse06_ev": {"mean": -0.65, "standard_deviation": 0.58, "sites": 5}, "above_valence_edge_by_site_in_hse06_ev": [7.2, 5.2, null, 6.23, 5.42, 6.87], "notes_on_hse06": ["At 4 of the 6 sites it lies within the conduction band.", "At 1 of the 6 sites there is no value, as a carrier lay away from the defect, the orbital nearest the gap wasn't the defect's, the changed state wasn't found on it, or a calculation failed. The mean leaves such sites out."]}, {"from_charge": "−2", "to_charge": "−1", "above_valence_edge_in_hse06_ev": {"mean": 2.79, "standard_deviation": 0.85, "sites": 6}, "below_conduction_edge_in_hse06_ev": {"mean": 2.66, "standard_deviation": 0.76, "sites": 6}, "above_valence_edge_by_site_in_hse06_ev": [2.72, 2.68, 1.48, 2.64, 3.1, 4.13]}], "u_by_charge_in_hse06_ev": {"+1": {"mean": -0.6, "standard_deviation": 0.41, "sites": 4}, "0": {"mean": 2.42, "standard_deviation": 0.37, "sites": 3}, "−1": {"mean": 0.87, "standard_deviation": 0.28, "sites": 5}}, "states_in_hse06": [{"charge": "+2", "sites_by_where_its_carriers_lie": {"on or beside the defect": 6}, "sites_where_it_is_the_lowest_of_the_charges_tried_somewhere_in_the_gap": 6, "sites_by_unpaired_electrons": {"0": 6}, "bonds_of_the_added_C": {"Si": {"mean_number": 1.0, "mean_length_angstrom": 1.96}, "N": {"mean_number": 0.8, "mean_length_angstrom": 1.19}, "O": {"mean_number": 0.5, "mean_length_angstrom": 1.27}}, "formation_energy_in_r2scan_ev": {"mean": 1.82, "standard_deviation": 1.32, "sites": 6}}, {"charge": "+1", "sites_by_where_its_carriers_lie": {"on or beside the defect": 6}, "sites_where_it_is_the_lowest_of_the_charges_tried_somewhere_in_the_gap": 2, "sites_by_unpaired_electrons": {"1": 6}, "sites_by_element_with_most_spin": {"C": 3, "N": 2, "O": 1}, "spin_on_the_added_C_where_the_state_has_unpaired_electrons": {"mean": 0.4, "standard_deviation": 0.31, "sites": 6}, "bonds_of_the_added_C": {"Si": {"mean_number": 1.5, "mean_length_angstrom": 1.92}, "N": {"mean_number": 1.0, "mean_length_angstrom": 1.34}, "O": {"mean_number": 0.3, "mean_length_angstrom": 1.26}}, "formation_energy_in_r2scan_ev": {"mean": 2.53, "standard_deviation": 0.92, "sites": 6}}, {"charge": "0", "sites_by_where_its_carriers_lie": {"on or beside the defect": 6}, "sites_where_it_is_the_lowest_of_the_charges_tried_somewhere_in_the_gap": 6, "sites_by_unpaired_electrons": {"0": 6}, "bonds_of_the_added_C": {"Si": {"mean_number": 1.8, "mean_length_angstrom": 1.93}, "N": {"mean_number": 0.8, "mean_length_angstrom": 1.25}, "O": {"mean_number": 0.2, "mean_length_angstrom": 1.21}}, "formation_energy_in_r2scan_ev": {"mean": 3.22, "standard_deviation": 0.77, "sites": 6}}, {"charge": "−1", "sites_by_where_its_carriers_lie": {"on or beside the defect": 5, "some trapped elsewhere in the film": 1}, "sites_where_it_is_the_lowest_of_the_charges_tried_somewhere_in_the_gap": 6, "sites_by_unpaired_electrons": {"1": 6}, "sites_by_element_with_most_spin": {"C": 5, "Si": 1}, "the_guests_spin_and_bonds_are_of": "the 5 of these sites with no carrier elsewhere", "spin_on_the_added_C_where_the_state_has_unpaired_electrons": {"mean": 0.57, "standard_deviation": 0.08, "sites": 5}, "bonds_of_the_added_C": {"Si": {"mean_number": 2.0, "mean_length_angstrom": 1.83}, "N": {"mean_number": 0.8, "mean_length_angstrom": 1.4}, "O": {"mean_number": 0.2, "mean_length_angstrom": 1.37}}, "formation_energy_in_r2scan_ev": {"mean": 6.25, "standard_deviation": 1.2, "sites": 6}}, {"charge": "−2", "sites_by_where_its_carriers_lie": {"on or beside the defect": 6}, "sites_where_it_is_the_lowest_of_the_charges_tried_somewhere_in_the_gap": 6, "sites_by_unpaired_electrons": {"0": 6}, "bonds_of_the_added_C": {"Si": {"mean_number": 2.5, "mean_length_angstrom": 1.85}, "N": {"mean_number": 0.8, "mean_length_angstrom": 1.51}, "O": {"mean_number": 0.2, "mean_length_angstrom": 1.46}}, "formation_energy_in_r2scan_ev": {"mean": 10.25, "standard_deviation": 1.73, "sites": 6}}], "film": {"cells": 6, "atoms_in_a_cell": {"N": 20, "O": 50, "Si": 40}, "atoms_of_all_its_cells_by_number_of_bonds_in_r2scan": {"N": {"2": 3, "3": 117}, "O": {"2": 298, "3": 2}, "Si": {"3": 1, "4": 239}}, "density_in_r2scan_rvv10_g_per_cm3": 2.5, "static_dielectric_constant_in_r2scan": 4.69, "electronic_dielectric_constant_in_r2scan": 2.55, "gap_in_hse06_ev": 5.45, "gap_in_r2scan_ev": 4.48, "cells_found_to_trap_one_hole_stably_with_nothing_added_in_hse06": "6 of 6", "level_of_that_hole_above_valence_edge_in_hse06_ev": {"mean": 0.21, "standard_deviation": 0.18, "sites": 6}, "cells_found_to_trap_one_electron_stably_with_nothing_added_in_hse06": "6 of 6", "level_of_that_electron_above_valence_edge_in_hse06_ev": {"mean": 4.62, "standard_deviation": 0.86, "sites": 6}}, "notes_on_the_results": {"warnings": ["HSE06 often shares a hole between two O in silica, as at five of our six sites of Al there, where spin resonance finds it on one."]}, "run_times": ["a batch of r²SCAN relaxations in our DFT code, 235 runs (110 to 111 atoms): 12 to 1,603 s each on 16 vCPUs (AMD EPYC, Intel Xeon).", "a batch of r²SCAN single points in our DFT code, 6 runs (110 atoms): 8 to 16 s each on 16 vCPUs (AMD EPYC).", "a batch of HSE06 relaxations in our DFT code, 45 runs (110 to 111 atoms): 65 to 571 s each on 16 vCPUs (AMD EPYC).", "a batch of HSE06 single points in our DFT code, 12 runs (110 to 111 atoms): 26 to 1,157 s each on 16 vCPUs (AMD EPYC)."]}